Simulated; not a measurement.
{"formula": "TiTeSe4", "space_group": "C2/m", "property": "electronic permittivity and Born charges", "method": {"name": "HSE06 perturbation theory, with the ions held, on the structure from r²SCAN+rVV10", "program": "dft", "known_error": "In our tests of HSE06 on 19 crystals without moments, the electronic permittivity was typically 2% from the measured one, and at worst 35% too low."}, "notes": ["The structure's stability wasn't tested in HSE06.", "The values leave out spin–orbit coupling."], "caution": "Some of these results are doubtful; see the notes after them.", "values": {"electronic_permittivity": null, "refractive_index": null, "principal_refractive_indices": null, "birefringence": null, "reflectance_below_the_gap": null, "electronic_polarisability_Å3_per_formula_unit": null, "electronic_permittivity_tensor": null, "born_charges_e": null}, "structure": {"cell": {"a": 12.516, "b": 3.731, "c": 6.668, "beta": 99.5}, "sites": [["Ti", "2a", 0, 0, 0], ["Te", "2d", 0, 0.5, 0.5], ["Se", "4i", 0.1273, 0, 0.3449], ["Se", "4i", 0.3795, 0, 0.1154]], "relaxed_in": "r²SCAN+rVV10", "starting_structure": "a calculated one from the Open Quantum Materials Database"}, "ground_state": {"method": "r²SCAN+rVV10", "program": "dft", "energy_above_hull_meV_per_atom": 32, "magnetic_order": "none"}, "notes_on_the_results": {"notes": ["The numbers that follow are only as calculated, and are too unsure to count as results. The response to a field didn't converge with the k-points of our usual mesh, and no finer one was run.", "Electronic permittivity ε∞, with the ions held: 19.98 along b, and from 6.20 to 25.98 in the plane of a and c, with a mean of 17.39. Well below the gap and above the vibrations, the mean gives a refractive index of 4.170, and the birefringence is 2.607. Light that passes straight through the layers has indices of 4.470 and 5.093, which differ by 0.623.", "Born charges in e, as means over directions: Ti +6.46 (principal values +0.97, +8.04 and +10.36), Te +7.17 (principal values +1.50, +9.58 and +10.43), Se1 −3.42 (principal values −4.99, −4.78 and −0.50), Se2 −3.39 (principal values −5.40, −4.03 and −0.73).", "Where the gap without exact exchange is narrow or closed, as it is here, HSE06's electronic permittivity can be far off.", "The remaining notes are on the crystal's structure and ground state.", "The crystal's relaxation began in space group P-1 with 6 atoms in the primitive cell, and ended within 0.03 Å of the higher symmetry of space group C2/m.", "Another structure of this formula, one built by analogy in space group P2/m, lies 6 meV per atom below the crystal.", "In r²SCAN+rVV10, a gap as narrow as this crystal's is often half the real one, or less."]}, "run_times": {"this_property": ["HSE06 single point (6 atoms, 60 k-points): 16 s on 16 vCPUs (Intel Xeon).", "HSE06 DFPT permittivity and Born charges with their ground state (6 atoms, 60 k-points): 7.7 min on 16 vCPUs (AMD EPYC).", "Together these used 2.1 vCPU-hours."]}}